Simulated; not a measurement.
{"property": "capture of carriers at a defect's level", "host": "Hf₀.₅Zr₀.₅O₂ in hafnia's polar orthorhombic form, with Hf and Zr in alternate (001) planes", "formula": "HfZrO4", "space_group": "Pc", "defect": "W on a site of Hf", "symbol": "W_Hf", "level": "(0/-1)", "series": ["Capture at the levels of W_Hf in Hf₀.₅Zr₀.₅O₂ in hafnia's polar orthorhombic form, with Hf and Zr in alternate (001) planes", "Capture at the (0/-1) level of W_Hf in Hf₀.₅Zr₀.₅O₂ in hafnia's polar orthorhombic form, with Hf and Zr in alternate (001) planes, alone and with a neighbouring defect", "Capture at the (0/-1) level of defects on a site of Hf in Hf₀.₅Zr₀.₅O₂ in hafnia's polar orthorhombic form, with Hf and Zr in alternate (001) planes", "Capture at the (0/-1) level of W on a cation's site, in several hosts"], "method": "Every value is calculated by DFT, and not measured, in our plane-wave PAW DFT code. Each is under its method's name: the screened hybrid HSE06; DD-r²SCAN, which is r²SCAN with a share of 1/ε∞ = 0.205 of unscreened exact exchange; the middle-range hybrid HISS; or plain r²SCAN, whose gap is too narrow. The cell has 144 sites, on r²SCAN's lattice, with one mean-value k-point and smooth cutoffs centred on 510 eV (HSE06 and HISS) and 540 eV (DD-r²SCAN and r²SCAN). Each charge's start came from a search of many sites, shapes and spins in r²SCAN and HSE06, on an earlier build. HSE06 relaxed those starts. To find two states that a downhill path joins, one charge's structure is then given the other charge and relaxed. Each method relaxed both states at those spins, and followed each along the line through the minima, with closed shells kept unpolarised. Lower electronic states were searched for at both minima's structures, and not at the other points. The points take a looser SCF tolerance than the default, which moved a test's energy by under 0.2 meV. Where the carrier leaves its orbital on the defect, the difference of the two curves is extended as a straight line. Levels have Kumagai and Oba's correction (Phys. Rev. B 89, 195205), and count from that method's own band edges. The ions beyond the cell are added, as a second vibration that a point charge displaces, to the relaxation energies, Huang–Rhys factors, light, barriers and cross-sections. Cross-sections follow Alkauskas, Yan and Van de Walle (Phys. Rev. B 90, 075202), on each method's anharmonic curves. All take HSE06's electron–phonon coupling with the bands within 26 meV of the edge, uncorrected for the cell's charge, and a point charge's Sommerfeld factor at HSE06's harmonic mean mass. That analysis is by our own code. There is no spin–orbit coupling, dispersion term, vibrational entropy or narrowing of the gap by vibrations.", "lab_check": {"result": "This kind missed most of the marks that were set before it was compared with measurements. Only its levels passed. The figures are HSE06's, mostly for Si, Ge and GaN, and no gate oxide or silicon nitride was checked.", "levels": "Passed in HSE06 and DD-r²SCAN, and missed in the other two. 55 of 57 were found, and missed by 0.13 eV on average (10% of the gap), and by up to 0.67. DD-r²SCAN's missed by 0.13, HISS's by 0.18 and r²SCAN's by 0.28. Differences within a host missed by 0.14 eV, which is 90% of their mean size, though those over 0.2 eV had the right sign in 93% of pairs. The only three in oxides (Ga₂O₃ and ZnO) were all about 0.4 eV too shallow (34 to 71% of their depth). HSE06's gaps of GaN and AlN are 8% too narrow, and the other hybrids' 5 to 16% too wide. Oxides' gaps may be further off.", "relaxation_energies": "Missed. 20 were too large by 0.17 eV on average (53% of the measured mean), as an offset and not a factor, and the other hybrids' were larger still. In GaN about 0.07 eV of that comes from how the measured ones are defined. Changes within a host were good to 28%, and those over 0.1 eV had the right sign in 96% of pairs. Ten phonon energies were 37% too low, largely as they leave out the ions beyond the cell.", "light": "Missed. All 16 energies were too low, by 0.45 eV on average (17%; DD-r²SCAN's missed by 12% and HISS's by 11%) and by up to 1.3 in ZnO, though changes over 0.2 eV within a host all had the right sign. Ten widths in GaN were within 11% on average, but their order was unreliable.", "cross_sections": "Missed badly. 30 of 44 got a value. The 16 that release under three times their relaxation energy were off by a median factor of 10, and by up to 10⁵. The other 14 were off by a median factor of about 6,000, and by up to 10¹⁰ or more, nearly all too low, as were all 7 at attractive centres.", "barriers": "Missed. The cross-sections' own had a value for only 11, which missed by 0.02 eV on average, or as much as their size. Of the 16 classical barriers on the curves, 8 were under 0.1 eV, and the rest were 0.12 to 2.3 eV. So a high barrier or a small cross-section here doesn't show that the real capture is slow."}, "known_error": "A random sample, of 69 levels of 25 defects, was repeated in HSE06 in a cell about twice as large, at one k-point. In gaps over 2 eV the levels moved by 0.3% of the gap on average, the relaxation energies by 1.5% of their mean and the barriers by 5% of theirs. In narrower gaps those were 1.3%, 7% and 27%, the last mostly in a few cases. Cross-sections typically moved under twofold, but at worst by over 10⁵ (in Ge). By the later, fuller set of those repeats, about one in nine distances between the minima, and one in seven Huang–Rhys factors, moved by 10% or more. Searching 26 crossings in all coordinates changed their barriers by about 20% of their mean, and lowered 5 by over 0.1 eV. In a small cell, VASP's HSE06 repeated 172 sums of the two relaxation energies to 0.3% of their mean in the wider gaps, and to 0.5% in the narrower. In one more it ended in another electronic state, and was 55% higher. A barrier that rests on an extended curve is rough. Searching 61 defects again, with three times the random moves, found a lower state at 7 of their 183 stable charges (4%).", "definitions": "Q is the mass-weighted distance along the straight line from the higher charge's minimum (x = 0) to the lower's (x = 1). A charge's relaxation energy is its energy at the other's structure above its own minimum. Its phonon energy is from the cell's curvature along Q about that minimum, and its Huang–Rhys factor counts the phonons in its relaxation. A barrier on the curves is the least classical energy at which the two states meet, with the carrier at its band's edge. Tunnelling or a crossing off the line can make a real activation energy far lower, and a repulsive centre's field adds to it. Marcus's is (released − λ)²/4λ, for the mean relaxation energy λ, where the two are within twofold. A capture is inverted if it releases more than the final charge's relaxation energy. Light's energies are vertical ones, between the level and that band's edge. They're given where they lie in the gap and both charges keep the carrier on the defect, and don't show that it glows. A width is at half height, for a Gaussian. It takes one vibration along the line for all those in the cell, and so is narrower than they would give wherever soft and stiff ones both take part. A cross-section is for direct capture by many phonons alone, into one final structure, and is the coefficient over √(3kT/m), with the density-of-states mass. It leaves out capture through excited or hydrogen-like states, other vibrations, Auger capture and light, so a real one can be far larger. The carrier is taken to be in its band, though many oxides trap holes by themselves. A host's atom between the sites, with an empty site beside it, has sometimes just swung aside by about 1 Å, with its bonds whole. A small v is a vacancy.", "notes_with_values_in_HSE06_unless_they_name_another_method": ["In this host HSE06 traps a hole with no defect, about 0.35 eV from its band's edge. So a defect binds one only by as much as its level is deeper than that."], "band_gap_eV": {"HSE06": 5.62, "DD-r²SCAN": 6.33, "HISS": 6.49, "r²SCAN": 4.47}, "level_above_valence_band_eV": {"HSE06": 4.74, "DD-r²SCAN": 5.07, "HISS": 5.36, "r²SCAN": 4.01}, "distance_between_the_minima_u½Å": {"HSE06": 4.42, "DD-r²SCAN": 4.34, "HISS": 4.19, "r²SCAN": 4.39}, "longest_move_of_an_atom_Å": {"HSE06": 0.32, "DD-r²SCAN": 0.32, "HISS": 0.31, "r²SCAN": 0.32}, "part_of_each_relaxation_energy_from_ions_beyond_the_cell_eV": 0.29, "states": [{"charge": 0, "net_spin_μB": 2, "structure_in_HSE06": "One W lies on a 7-fold site of Hf, with 7 O at 2.03 to 2.26 Å.", "relaxation_energy_eV": {"HSE06": 1.39, "DD-r²SCAN": 1.43, "HISS": 1.47, "r²SCAN": 1.31}, "phonon_energy_meV": {"HSE06": 27, "DD-r²SCAN": 28, "HISS": 29, "r²SCAN": 26}, "Huang_Rhys_factor": {"HSE06": 44.0, "DD-r²SCAN": 45.0, "HISS": 44.0, "r²SCAN": 43.0}}, {"charge": -1, "net_spin_μB": 3, "structure_in_HSE06": "One W lies 0.31 Å from a 7-fold site of Hf, with 6 O at 2.06 to 2.21 Å.", "relaxation_is_a_rough_one_from_an_extended_curve_in": "HSE06, DD-r²SCAN, HISS and r²SCAN", "relaxation_energy_eV": {"HSE06": 1.27, "DD-r²SCAN": 1.35, "HISS": 1.47, "r²SCAN": 1.08}, "phonon_energy_meV": {"HSE06": 21, "DD-r²SCAN": 22, "HISS": 24, "r²SCAN": 19}, "Huang_Rhys_factor": {"HSE06": 49.0, "DD-r²SCAN": 52.0, "HISS": 54.0, "r²SCAN": 45.0}}], "electron_capture": {"reaction": "W_Hf(0) + e⁻ → W_Hf(-1)", "centre": "neutral", "energy_released_eV": {"HSE06": 0.88, "DD-r²SCAN": 1.26, "HISS": 1.13, "r²SCAN": 0.46}, "barrier_rests_on_an_extended_curve_in": "HSE06, DD-r²SCAN, HISS and r²SCAN", "barrier_on_the_curves_eV": {"HSE06": 0.04, "DD-r²SCAN": 0.0, "HISS": 0.02}, "Marcus's_barrier_eV": {"HSE06": 0.04, "DD-r²SCAN": 0.0, "HISS": 0.02, "r²SCAN": 0.11}, "absorbed_light_that_frees_the_carrier_eV": {"HSE06": 2.27, "DD-r²SCAN": 2.69, "HISS": 2.6, "r²SCAN": 1.77}, "direct_multiphonon_cross_section_at_300_K_cm²": {"HSE06": 2.9e-16, "DD-r²SCAN": 1e-15, "HISS": 3.9e-16, "r²SCAN": 1.9e-17}, "its_range_among_the_hybrids_in_decades": 0.5, "in_HSE06": {"coupling_eV_per_u½Å": 0.0046, "coupling_taken_at": "W_Hf(-1)", "Sommerfeld_factor_at_300_K": 1.0, "coefficient_at_300_K_cm³_per_s": 2.6e-09, "cross_section_cm²": {"150 K": 3.1e-16, "450 K": 2.8e-16}, "its_activation_energy_near_300_K_eV": 0.0}}, "hole_capture": {"reaction": "W_Hf(-1) + h⁺ → W_Hf(0)", "centre": "attractive", "energy_released_eV": {"HSE06": 4.74, "DD-r²SCAN": 5.07, "HISS": 5.36, "r²SCAN": 4.01}, "barrier_rests_on_an_extended_curve_in": "HSE06, DD-r²SCAN, HISS and r²SCAN", "barrier_on_the_curves_eV": {"HSE06": "over 2.5", "DD-r²SCAN": "over 2.5", "HISS": "over 2.5", "r²SCAN": "over 2.5"}, "Marcus's_barrier_eV": {"HSE06": 2.19, "DD-r²SCAN": 2.43, "HISS": "over 2.5", "r²SCAN": 1.65}, "emitted_light_eV": {"HSE06": 3.35, "DD-r²SCAN": 3.64, "HISS": 3.9, "r²SCAN": 2.7}, "its_width_at_0_K_eV": {"HSE06": 0.47, "DD-r²SCAN": 0.48, "HISS": 0.49, "r²SCAN": 0.46}, "doubts_on_the_cross_section": "In HSE06 the capture releases over three times its relaxation energy, where one vibration gives far too little, and other routes usually take over. An attractive centre often captures much faster through its hydrogen-like states.", "direct_multiphonon_cross_section_at_300_K_cm²": {"HSE06": "under 1e-24", "DD-r²SCAN": "under 1e-24", "HISS": "under 1e-24", "r²SCAN": "under 1e-24"}, "in_HSE06": {"coupling_eV_per_u½Å": 0.021, "coupling_taken_at": "W_Hf(-1)", "Sommerfeld_factor_at_300_K": 9.0}}, "agreement_between_methods": {"the_level_lies": {"in the gap's upper half": "HSE06, DD-r²SCAN, HISS and r²SCAN"}, "the_lower_barrier_on_the_curves_is": {"the electron's": "HSE06, DD-r²SCAN, HISS and r²SCAN"}, "the_electron's_capture_is": {"not inverted": "HSE06, DD-r²SCAN, HISS and r²SCAN"}, "the_hole's_capture_is": {"inverted": "HSE06, DD-r²SCAN, HISS and r²SCAN"}, "range_of_λ_among_the_hybrids_as_percent_of_its_mean": 10}, "atoms_in_HSE06": {"orbital_that_takes_the_carrier": "By Löwdin's projections at x = 0.5 and one k-point, which can make like atoms differ, it has 63% on W1 (mostly d), and 2% on the half of the atoms that is furthest from the defect.", "bonds_and_near_distances_that_change_most_Å_from_0_to_-1": ["O7–W1 2.258 → 2.810", "O3–W1 2.082 → 2.207", "Hf1–O7 2.137 → 2.035", "O7–Zr2 2.240 → 2.143", "Zr4–O7 2.126 → 2.030", "O2–W1 2.042 → 2.128"], "columns": "atom | place at x = 0, in Å from the defect's middle | move to x = 1, in Å | moments at x = 0 and 1, in μB | Bader charges likewise", "nearest_atoms": ["W1 | 0.00 0.00 0.00 | 0.19 0.10 0.16 | 1.53 2.23 | 2.51 2.07", "O1 | 0.49 1.03 1.68 | -0.05 -0.02 0.32 | 0.03 0.08 | -1.32 -1.33", "O2 | -0.94 1.66 -0.73 | 0.03 0.03 -0.01 | 0.06 0.06 | -1.34 -1.36", "O3 | 1.00 -1.32 -1.26 | 0.01 -0.02 -0.04 | 0.04 0.05 | -1.35 -1.38", "O4 | -1.42 -0.94 1.22 | 0.02 -0.02 -0.03 | 0.05 0.05 | -1.35 -1.36", "O5 | 1.66 1.05 -0.79 | 0.07 0.04 -0.03 | 0.04 0.07 | -1.34 -1.35", "O6 | 1.19 -1.33 1.22 | 0.04 -0.04 0.05 | 0.03 0.06 | -1.35 -1.36", "O7 | -1.59 -0.95 -1.28 | -0.19 -0.18 -0.13 | 0.02 0.03 | -1.35 -1.34", "Zr1 | 2.26 0.03 2.50 | 0.00 0.01 0.03 | 0.01 0.07 | 2.74 2.71", "Zr2 | -0.36 -2.33 -2.55 | -0.02 0.02 0.02 | 0.01 0.02 | 2.74 2.75", "Hf1 | -2.66 -2.31 -0.03 | -0.02 -0.01 -0.01 | 0.01 0.01 | 2.78 2.77", "Zr3 | -0.37 2.71 2.51 | -0.03 0.03 0.03 | 0.01 0.04 | 2.74 2.72", "Zr4 | -2.99 0.03 -2.55 | -0.03 -0.02 -0.01 | 0.01 0.01 | 2.74 2.73"]}, "curves_in_HSE06": {"columns": "x | Q in u½Å | the cell's energy in eV above its own minimum, of W_Hf(0) | of W_Hf(-1). Brackets mark a point that the curve leaves out, as one charge's electrons are changing their state there or before it, and a dash one that wasn't obtained.", "points": ["-0.93 | -4.12 | 2.667 | –", "-0.74 | -3.28 | 1.457 | –", "-0.53 | -2.35 | 0.648 | (1.521)", "-0.32 | -1.40 | 0.201 | (1.082)", "0.00 | 0.00 | 0.000 | (0.862)", "0.25 | 1.11 | 0.092 | 0.562", "0.50 | 2.21 | 0.331 | 0.261", "0.75 | 3.32 | 0.677 | 0.066", "1.00 | 4.42 | 1.099 | 0.000", "1.36 | 6.03 | 1.804 | 0.141", "1.75 | 7.74 | (2.731) | 0.598", "2.15 | 9.52 | – | 1.397", "2.58 | 11.39 | – | 2.596"]}, "host_crystal": {"primitive_cell_Å": ["0.0000 5.0511 0.0000", "-0.0077 0.0000 5.0781", "5.2654 0.0000 -0.0080"], "supercell_matrix": [[-2, 1, -1], [1, -2, -1], [-1, -2, 1]], "nearest_image_Å": 12.5, "means_over_directions_in_r²SCAN": {"optical_permittivity": 4.88, "static_permittivity": 23.6, "mean_longitudinal_optical_phonon_meV": 83}, "masses_of_one_band_and_valley_in_HSE06": {"electron": {"density_of_states": 1.8, "harmonic_mean": 1.8}, "hole": {"density_of_states": 2.5, "harmonic_mean": 1.7}}}, "run_times": ["HSE06 relaxation and search for lower electronic states in our DFT code, 3 runs (144 atoms): 34 to 47 s each on one H100.", "HSE06 in our DFT code: both charges' relaxations, the points of both curves, and the searches for lower electronic states (144 atoms): 260 s on one H100.", "HSE06 relaxation of the perfect supercell, and band edges in the primitive cell, in our DFT code (144 atoms): 24 s on one H200.", "HSE06 electron–phonon couplings with the band edges in our DFT code (144 atoms): 102 s on one H100.", "DD-r²SCAN in our DFT code: both charges' relaxations, the points of both curves, and the searches for lower electronic states (144 atoms): 301 s on one H100.", "DD-r²SCAN relaxation of the perfect supercell, and band edges in the primitive cell, in our DFT code (144 atoms): 24 s on one H200.", "HISS in our DFT code: both charges' relaxations, the points of both curves, and the searches for lower electronic states (144 atoms): 298 s on one H100.", "HISS relaxation of the perfect supercell, and band edges in the primitive cell, in our DFT code (144 atoms): 34 s on one H200.", "r²SCAN in our DFT code: both charges' relaxations, the points of both curves, and the searches for lower electronic states (144 atoms): 1,888 s on 32 vCPUs (Intel Xeon).", "r²SCAN relaxation of the perfect supercell, and band edges in the primitive cell, in our DFT code (144 atoms): 17 s on 32 vCPUs (AMD EPYC)."]}